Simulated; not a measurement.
{"material": "amorphous SiO₂/largely crystalline HfO₂ with an oxide layer of 75% Zr and 25% Pr", "family": "dipole layers between amorphous silica and largely crystalline hafnia", "design": {"dopant": "Pr", "codopant": "Zr", "share": 75}, "added_cations_1e14_per_cm2": {"Pr": 1.81, "Zr": 5.44}, "method": "Learned potentials made this structure. NEP89 quenched the two films, and PET-MAD relaxed them, and then, with every mass set to 25 u, melted the middle of the stack at 5000 K, held it at 3200 K for 4.5 ps, cooled it to 1400 K in 9 ps and then to 100 K, and relaxed it. r²SCAN in our DFT code at 500 eV (PAW, Γ point, dipole correction) then relaxed it for up to 12 steps, towards 0.12 eV/Å. Atoms tagged 0 stayed where the potentials put them, and those tagged 2 moved as one body. The undoped stacks' and crystalline oxides' values were calculated beforehand in our DFT code, with the same PAW files. A threshold shift is the vacuum step of a blank, which is the same stack with a layer of HfO₂, less this stack's. The learned potential is poor for open 4f shells, so it melted La in place of Pr, and only the DFT relaxation tells the two apart. There Pr is trivalent, with its 4f electrons held in the core, so their levels are left out of the gap.", "check_against_measurements": "This method missed its check: for six elements, differences between mean shifts were 0.32 V off, where 0.25 was allowed and predicting no change gives 0.44. That supports a large change's direction, and not its size. The other quantities are unchecked. No measured shift was compared for Pr. No measured shift was compared for Zr.", "limits": "There is no silicon channel, gate metal or fixed charge, and the layer was put at the interface by hand. The potentials have no explicit long-range electrostatics. PET-MAD's energies favour large dipoles more than r²SCAN's do, so it probably exaggerates differences between layers. The slab's free faces can set its gap. The melt's height is fixed by an assumed volume for each oxide, which the added thickness mostly repeats.", "note": "This is one small glass. Its step scatters from glass to glass by 0.6 to 1.2 V, depending on the layer, so only the mean of many is a prediction. A state's shares are as our DFT code divides it among the atoms, and another division would give other shares.", "caution": "Some of these results are doubtful; see the notes after them.", "zero_of_the_shifts": "The blank only adds HfO₂ to HfO₂, which should shift nothing, yet its vacuum step lies 0.26 ± 0.05 V from that of the stack with no layer, for an unknown cause. So the zero of these shifts is unsure by about that much, and those from the blank were mostly more negative than the measured ones.", "threshold_shift_of_all_cells_V": {"mean": -0.261, "standard_error": 0.068, "cells": 128, "mean_from_the_stack_with_no_layer": 0.004}, "r2SCAN": {"vacuum_step_hafnia_less_silica_eV": -1.506, "slab_gap_eV": 3.349, "highest_filled_state_shares": {"O": 0.89, "Si": 0.09, "Hf": 0.0, "Pr": 0.03, "Zr": 0.0}, "lowest_empty_state_shares": {"O": 0.37, "Si": 0.01, "Hf": 0.22, "Pr": 0.0, "Zr": 0.41}, "threshold_shift_V": -0.134, "largest_force_left_eV_per_angstrom": 0.08, "dopants": {"Pr": {"effective_coordination_number": 4.53, "oxygen_bond_angstrom": 2.358, "share_of_its_oxygens_on_Si": 0.67, "share_of_its_oxygens_on_Hf": 0.33}, "Zr": {"effective_coordination_number": 5.58, "oxygen_bond_angstrom": 2.093, "share_of_its_oxygens_on_Si": 0.33, "share_of_its_oxygens_on_Hf": 0.59}}, "Si_O_Si_bridges": 39, "oxygens_on_one_Si": 17, "O_O_bonds": 0}, "HSE06_on_that_structure": {"vacuum_step_hafnia_less_silica_eV": -1.625, "slab_gap_eV": 4.406}, "structure_from_the_learned_potentials": {"cell_angstrom": [10.5, 10.5, 29.0], "elements": "O O Si O Si O Si O O O O Si O Si O O Si O O O O O O Si O O O O Si O O O Si Si Si O O Si O O Si O Si O O Si Si O O Si O Si Si O Si Si O O O O O O O O O O O Si O O Si Si O O Hf Hf O O O Hf Hf O O O O Hf Hf O Hf O Hf Hf O O O O O O O Hf Hf O O O O O O O O O Hf Hf O O O Hf Hf O O Hf O Hf O O O O Hf O Hf Hf O Hf Hf O O O O O Hf O Hf O O O Pr O O Zr O O O O Zr O O Pr O O Zr O Zr O O O O Zr Zr", "tags": "00001100111011010101000000110000100001011011001110101111010001100100101011122122111212212221211121221111211112211212122221222111222112221212122111111111111111111111111", "positions_angstrom": [[2.664, 7.051, 7.474], [5.564, 3.476, 7.945], [6.219, 0.589, 6.975], [2.446, 10.055, 8.885], [4.12, 3.759, 11.865], [6.523, 0.832, 10.721], [6.163, 3.412, 6.445], [1.375, 8.033, 5.441], [4.193, 2.879, 15.291], [6.617, 6.538, 10.02], [0.246, 2.589, 12.816], [8.824, 4.387, 7.263], [2.892, 2.775, 12.221], [5.618, 10.232, 11.607], [7.292, 1.156, 8.087], [0.512, 5.874, 11.338], [5.41, 6.345, 5.951], [4.044, 7.129, 9.816], [6.736, 7.254, 5.642], [0.444, 0.125, 10.147], [0.376, 8.959, 7.692], [8.032, 5.595, 7.943], [9.531, 3.603, 8.503], [0.558, 3.048, 8.525], [3.46, 4.846, 8.524], [6.916, 9.828, 6.241], [6.128, 9.825, 13.119], [5.811, 8.917, 10.66], [0.179, 8.973, 6.094], [4.008, 6.889, 5.257], [3.392, 2.081, 8.545], [5.607, 4.732, 5.627], [0.266, 8.862, 13.449], [7.649, 8.38, 6.433], [3.836, 6.4, 8.401], [9.908, 4.815, 6.122], [5.872, 1.86, 5.978], [0.163, 1.603, 14.14], [5.21, 6.528, 7.55], [1.026, 8.099, 10.03], [5.567, 2.996, 14.496], [7.77, 8.082, 8.043], [5.4, 7.368, 10.699], [9.141, 6.929, 9.969], [9.162, 8.438, 5.795], [3.307, 0.58, 7.923], [7.876, 6.802, 9.013], [4.685, 8.525, 17.799], [6.724, 3.884, 15.21], [0.934, 4.253, 6.017], [1.589, 5.626, 13.778], [4.21, 3.451, 8.809], [7.536, 0.405, 9.533], [6.175, 1.527, 14.285], [0.909, 9.477, 9.142], [5.95, 10.449, 14.622], [0.987, 2.714, 5.395], [4.692, 3.474, 10.382], [1.383, 4.032, 7.546], [1.86, 5.415, 5.383], [4.829, 0.07, 7.671], [1.093, 3.155, 10.066], [5.282, 3.791, 13.032], [2.594, 0.757, 6.468], [7.766, 3.491, 6.463], [4.001, 7.294, 14.739], [0.278, 0.039, 5.588], [2.464, 6.873, 5.854], [3.212, 5.133, 11.84], [0.528, 1.597, 7.777], [10.4, 7.3, 10.884], [1.073, 1.298, 6.247], [8.655, 4.15, 17.907], [10.083, 9.004, 18.004], [9.152, 5.264, 19.523], [2.522, 8.709, 23.322], [1.051, 8.712, 21.929], [6.928, 9.982, 15.839], [9.022, 8.72, 21.721], [2.524, 1.707, 23.322], [1.051, 0.012, 18.276], [2.185, 8.744, 18.234], [7.381, 8.784, 18.036], [1.376, 10.46, 23.743], [9.952, 3.336, 20.049], [2.523, 5.205, 23.32], [10.44, 3.458, 22.206], [4.11, 0.2, 11.655], [7.776, 5.211, 23.306], [3.821, 6.958, 23.692], [5.186, 6.96, 22.216], [3.674, 1.789, 19.463], [3.82, 10.458, 23.697], [1.908, 6.9, 16.468], [10.153, 1.562, 18.054], [5.017, 7.114, 20.094], [9.023, 1.71, 21.724], [4.582, 1.153, 17.728], [1.054, 5.208, 21.923], [5.184, 10.459, 22.219], [6.104, 6.957, 18.218], [2.139, 1.791, 17.71], [7.376, 1.668, 18.202], [2.522, 6.805, 19.618], [3.768, 8.713, 21.736], [7.84, 7.892, 14.26], [10.137, 7.141, 20.056], [2.039, 10.067, 16.301], [0.345, 4.099, 16.293], [6.298, 8.71, 21.923], [5.187, 3.458, 22.216], [3.602, 8.675, 19.676], [2.434, 0.144, 19.753], [6.3, 1.708, 21.93], [2.472, 3.575, 19.32], [10.441, 6.96, 22.205], [8.765, 8.728, 19.602], [9.073, 6.963, 23.674], [6.63, 10.457, 23.741], [7.775, 8.711, 23.308], [9.026, 5.211, 21.721], [6.287, 0.063, 18.268], [1.376, 3.46, 23.743], [9.071, 10.462, 23.684], [3.772, 1.706, 21.736], [4.989, 10.4, 19.968], [8.817, 1.538, 19.586], [0.518, 5.253, 18.733], [7.778, 1.708, 23.312], [10.438, 10.462, 22.209], [3.82, 3.455, 23.692], [3.182, 1.301, 15.993], [8.678, 3.654, 15.94], [6.3, 5.211, 21.922], [6.631, 3.463, 23.737], [1.378, 6.957, 23.737], [7.707, 6.692, 19.439], [9.071, 3.461, 23.677], [3.745, 5.145, 19.62], [3.772, 5.205, 21.736], [3.246, 8.47, 16.285], [1.054, 1.71, 21.927], [6.632, 6.961, 23.736], [10.188, 10.444, 20.052], [1.942, 0.666, 11.637], [0.088, 0.019, 13.515], [9.984, 8.196, 12.188], [0.73, 3.338, 18.144], [4.399, 10.225, 15.219], [8.613, 9.868, 9.757], [9.007, 5.174, 14.712], [1.874, 8.594, 13.099], [0.294, 5.968, 15.336], [1.63, 1.706, 14.799], [5.034, 6.951, 12.225], [6.553, 6.204, 14.16], [9.7, 6.758, 16.949], [4.831, 5.473, 18.022], [3.03, 6.896, 13.077], [7.628, 10.385, 19.934], [1.251, 4.123, 11.896], [6.926, 6.796, 16.394], [9.408, 1.995, 15.07], [10.366, 8.137, 14.84], [4.892, 3.385, 20.113], [0.843, 7.2, 18.249], [8.368, 8.262, 16.057]]}, "structure_after_r2SCAN": {"cell_angstrom": [10.5, 10.5, 29.0], "elements": "O O Si O Si O Si O O O O Si O Si O O Si O O O O O O Si O O O O Si O O O Si Si Si O O Si O O Si O Si O O Si Si O O Si O Si Si O Si Si O O O O O O O O O O O Si O O Si Si O O Hf Hf O O O Hf Hf O O O O Hf Hf O Hf O Hf Hf O O O O O O O Hf Hf O O O O O O O O O Hf Hf O O O Hf Hf O O Hf O Hf O O O O Hf O Hf Hf O Hf Hf O O O O O Hf O Hf O O O Pr O O Zr O O O O Zr O O Pr O O Zr O Zr O O O O Zr Zr", "tags": "00001100111011010101000000110000100001011011001110101111010001100100101011122122111212212221211121221111211112211212122221222111222112221212122111111111111111111111111", "positions_angstrom": [[2.664, 7.051, 7.474], [5.564, 3.476, 7.945], [6.219, 0.589, 6.975], [2.446, 10.055, 8.885], [4.087, 3.779, 11.8], [6.494, 0.893, 10.678], [6.163, 3.412, 6.445], [1.375, 8.033, 5.441], [4.036, 2.94, 15.139], [6.609, 6.552, 10.0], [0.142, 2.571, 12.635], [8.824, 4.387, 7.263], [2.873, 2.801, 12.207], [5.584, 10.275, 11.508], [7.292, 1.156, 8.087], [0.514, 5.84, 11.218], [5.41, 6.345, 5.951], [4.024, 7.161, 9.797], [6.736, 7.254, 5.642], [0.407, 0.082, 10.126], [0.376, 8.959, 7.692], [8.032, 5.595, 7.943], [9.531, 3.603, 8.503], [0.558, 3.048, 8.525], [3.46, 4.846, 8.524], [6.916, 9.828, 6.241], [6.135, 9.866, 12.995], [5.775, 8.966, 10.558], [0.179, 8.973, 6.094], [4.008, 6.889, 5.257], [3.392, 2.081, 8.545], [5.607, 4.732, 5.627], [0.235, 8.861, 13.328], [7.649, 8.38, 6.433], [3.836, 6.4, 8.401], [9.908, 4.815, 6.122], [5.872, 1.86, 5.978], [0.036, 1.585, 13.942], [5.21, 6.528, 7.55], [1.067, 8.062, 9.979], [5.446, 3.045, 14.413], [7.77, 8.082, 8.043], [5.4, 7.414, 10.638], [9.142, 6.909, 9.92], [9.162, 8.438, 5.795], [3.307, 0.58, 7.923], [7.866, 6.802, 8.992], [4.585, 8.471, 17.485], [6.605, 3.916, 15.13], [0.934, 4.253, 6.017], [1.55, 5.601, 13.616], [4.21, 3.451, 8.809], [7.534, 0.426, 9.533], [6.037, 1.572, 14.186], [0.925, 9.461, 9.132], [5.853, 10.478, 14.466], [0.987, 2.714, 5.395], [4.714, 3.448, 10.364], [1.383, 4.032, 7.546], [1.86, 5.415, 5.383], [4.829, 0.07, 7.671], [1.127, 3.105, 10.043], [5.243, 3.872, 12.964], [2.594, 0.757, 6.468], [7.766, 3.491, 6.463], [3.974, 7.222, 14.562], [0.278, 0.039, 5.588], [2.464, 6.873, 5.854], [3.193, 5.148, 11.696], [0.528, 1.597, 7.777], [10.415, 7.273, 10.793], [1.073, 1.298, 6.247], [8.566, 4.091, 17.666], [9.97, 8.985, 17.68], [9.077, 5.255, 19.215], [2.431, 8.684, 22.997], [0.961, 8.687, 21.604], [6.79, 10.019, 15.716], [8.932, 8.695, 21.397], [2.433, 1.682, 22.997], [0.958, -0.007, 17.982], [2.087, 8.734, 17.951], [7.265, 8.728, 17.787], [1.286, 10.436, 23.418], [9.894, 3.308, 19.74], [2.432, 5.18, 22.995], [10.349, 3.434, 21.882], [4.076, 0.222, 11.592], [7.686, 5.186, 22.981], [3.73, 6.933, 23.367], [5.095, 6.935, 21.892], [3.593, 1.764, 19.158], [3.729, 10.433, 23.372], [1.804, 6.873, 16.196], [10.073, 1.551, 17.729], [4.933, 7.083, 19.786], [8.932, 1.685, 21.399], [4.501, 1.126, 17.423], [0.964, 5.183, 21.598], [5.093, 10.434, 21.894], [6.013, 6.911, 17.936], [2.062, 1.76, 17.448], [7.316, 1.656, 17.83], [2.454, 6.778, 19.289], [3.678, 8.688, 21.411], [7.779, 7.965, 14.062], [10.054, 7.133, 19.746], [1.925, 10.052, 16.022], [0.219, 4.067, 16.014], [6.208, 8.686, 21.598], [5.096, 3.434, 21.891], [3.53, 8.669, 19.358], [2.351, 0.118, 19.457], [6.21, 1.683, 21.605], [2.398, 3.558, 19.015], [10.351, 6.935, 21.88], [8.668, 8.71, 19.297], [8.983, 6.938, 23.35], [6.539, 10.432, 23.416], [7.685, 8.686, 22.983], [8.936, 5.187, 21.396], [6.226, 0.054, 17.914], [1.285, 3.435, 23.418], [8.981, 10.437, 23.36], [3.682, 1.681, 21.411], [4.909, 10.37, 19.646], [8.735, 1.537, 19.247], [0.451, 5.227, 18.448], [7.687, 1.684, 22.987], [10.347, 10.437, 21.884], [3.73, 3.43, 23.367], [3.082, 1.279, 15.741], [8.567, 3.617, 15.716], [6.21, 5.186, 21.597], [6.54, 3.438, 23.412], [1.288, 6.932, 23.413], [7.621, 6.653, 19.159], [8.98, 3.436, 23.352], [3.666, 5.12, 19.3], [3.682, 5.181, 21.411], [3.136, 8.446, 16.011], [0.964, 1.686, 21.602], [6.541, 6.936, 23.411], [10.102, 10.431, 19.729], [1.901, 0.705, 11.609], [0.016, 0.003, 13.336], [9.981, 8.144, 12.094], [0.654, 3.324, 17.864], [4.285, 10.202, 14.966], [8.56, 9.852, 9.783], [8.888, 5.132, 14.444], [1.859, 8.613, 13.041], [0.174, 5.938, 15.092], [1.51, 1.705, 14.583], [5.043, 6.978, 12.155], [6.539, 6.161, 13.958], [9.598, 6.672, 16.73], [4.755, 5.423, 17.706], [3.0, 6.886, 12.915], [7.555, 10.393, 19.592], [1.225, 4.117, 11.838], [6.893, 6.741, 16.152], [9.257, 1.945, 14.846], [10.302, 8.134, 14.704], [4.811, 3.356, 19.794], [0.769, 7.177, 17.972], [8.307, 8.243, 15.853]]}, "notes_on_the_results": {"known_limit": "Where our DFT code holds a lanthanide's 4f shell in the core, it uses pslibrary's PAW files with an added f projector. That projector was set by agreement with VASP, so a repeat in VASP isn't wholly independent. "}, "run_times": ["melt and quench of 2 cells with the learned potential PET-MAD, 64 runs (167 atoms): 2,138 to 7,939 s each on 4 vCPUs (AMD EPYC, Intel Xeon).", "r²SCAN relaxation in our DFT code, 128 runs (167 atoms): 136 to 1,283 s each on 16 vCPUs (AMD EPYC, Intel Xeon).", "HSE06 single point in our DFT code, 4 runs (167 atoms): 531 to 1,352 s each on 16 vCPUs (AMD EPYC, Intel Xeon)."]}